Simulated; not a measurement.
{"formula": "BaCa2Si3O9", "space_group": "P-1", "property": "point defect", "of": {"defect": "Ca on Ba's site"}, "method": {"name": "r²SCAN supercell at one k-point, searched from several starting structures in PBEsol, corrected for its size, and set against HSE06's band edges", "program": "VASP 6.6.1, with our DFT code for the band edges and the permittivity, and pydefect 0.10.1 for the correction"}, "notes": ["Charges from +2 to −2 were calculated, in a supercell of 90 atoms whose images lie 10.5 Å apart. There, at one mean-value k-point, away from Γ, VASP relaxed 16 defect structures with PBEsol, and then, with r²SCAN, the best at each charge that the defect held. A relaxation stops, often at its first step in the second functional, once it is predicted to gain under 4 meV more in the first or 8 meV in the second, and that gain is counted. One that runs out of steps may have up to 50 meV left. The size correction (after Kumagai and Oba) uses a static permittivity of 8.8 to 12.1 by axis.", "O₂ is taken as no richer than at 1000 K and 1 bar, and all else is at 0 K.", "An electron that might trap itself beside it wasn't sought. Only the nearest neighbours are listed, so longer bonds may be left out. HSE06 often makes so wide a gap too narrow, by a few tenths of an eV or, in the widest, by over 2 eV, so levels may lie further from one edge or both than is given, and one just inside the true gap may be missed. The edges' error also passes into the formation energies of charged states, and of those with a shallow or localised carrier.", "The remaining notes are on the crystal's structure and ground state.", "The gap in r²SCAN is typically 20 to 30% too narrow, by our tests."], "caution": "Some of these results are doubtful; see the notes after them.", "structure": {"cell": {"a": 6.693, "b": 6.759, "c": 9.622, "alpha": 88.28, "beta": 69.79, "gamma": 77.73}, "sites": [["Ba", "2i", 0.1691, 0.4515, 0.1514], ["Ca", "2i", 0.2261, 0.9379, 0.8277], ["Ca", "2i", 0.2749, 0.2208, 0.4891], ["Si", "2i", 0.2306, 0.7351, 0.4809], ["Si", "2i", 0.2917, 0.9413, 0.1951], ["Si", "2i", 0.3766, 0.4036, 0.7764], ["O", "2i", 0.0385, 0.6407, 0.5866], ["O", "2i", 0.138, 0.8618, 0.3548], ["O", "2i", 0.1534, 0.0087, 0.0892], ["O", "2i", 0.2275, 0.601, 0.8755], ["O", "2i", 0.2337, 0.2669, 0.7366], ["O", "2i", 0.337, 0.8729, 0.5557], ["O", "2i", 0.4001, 0.1134, 0.2328], ["O", "2i", 0.4252, 0.5454, 0.3722], ["O", "2i", 0.4826, 0.7298, 0.1242]], "relaxed_in": "r²SCAN", "starting_structure": "a measured one from the Crystallography Open Database"}, "values": {"host_band_gap_eV": 6.51, "stable_charges": [0], "transition_levels": [], "formation_energy_with_fermi_level_at_valence_band_top_eV": {"0": 0.33}, "formation_energy_with_fermi_level_in_mid_gap_eV": 0.33, "growth_for_these_energies": {"favours_the_defect": "most", "chemical_potentials_from_elements_at_0_K_eV": {"Ca": -5.82, "Ba": -5.77}, "in_equilibrium_with": ["solid CaSiO₃ from the Materials Project"]}, "opposite_growth": {"chemical_potentials_from_elements_at_0_K_eV": {"Ca": -2.16, "Ba": -1.93}, "in_equilibrium_with": ["solid BaSiO₃ from the Materials Project"], "adds_to_formation_energy_eV": 0.18}}, "ground_state": {"method": "r²SCAN", "program": "our DFT code", "energy_above_hull_meV_per_atom": 0, "magnetic_order": "none"}, "notes_on_the_results": {"notes": ["Aligned by the mean electrostatic potential, HSE06's valence-band top lies 0.81 eV below r²SCAN's, and its conduction-band bottom 0.24 eV above r²SCAN's, whose gap is 5.47 eV with the supercell's settings. Unless it is said below, a deep level stays put while those edges move, so its depth changes by that edge's shift.", "At a charge of 0, it has 7 O at 2.30 to 2.92 Å, where Ba had 8 O at 2.55 to 3.10 Å (of which 1 O is now 3.58 Å away), and lies 0.5 Å off the site. At a charge of +1 the defect has the localised hole. It is shared by two O, which close from 2.83 to 2.39 Å and hold 42% of its orbital each.", "At a charge of +2 it or the atoms near it can rearrange, but the best such structure that was found misses being stable by 0.73 eV where it comes nearest: it has 7 O at 2.40 to 2.96 Å, where Ba had 8 O at 2.55 to 3.10 Å (of which 1 O is now 3.56 Å away), and lies 0.6 Å off the site, and 2 O atoms have moved 0.8 to 0.9 Å off their sites, and two O have formed a bond of 1.54 Å.", "The following capture's numbers are only for information, and aren't settled, since the energy of one of its two charges isn't. At a charge of +1 the defect can capture an electron from the conduction-band bottom, which frees 5.45 eV. The atoms then move, by 2.7 amu^½ Å in mass-weighted distance, and give 1.44 eV to phonons, so the emission peaks at 4.02 eV. Of that relaxation, 0.42 eV is the correction for the cell's size, mostly for the ions' polarisation beyond it. The motion and its forces are only those within the cell. By the forces that set off that motion, the phonons' mean energy is 71 meV, and so the Huang–Rhys factor is 20. That makes the band 0.75 eV wide at half its height in the cold, and 0.80 eV at 300 K. The two states' parabolas cross 2.8 eV up, which is the classical barrier to capture without light. Any error in HSE06's gap passes into these energies.", "A hole traps itself beside it by 1.06 eV, and in the perfect crystal by 1.13 eV, so the defect hardly binds it, and the energy and levels at a charge of +1 aren't counted.", "These numbers aren't settled, and are only for information. With the Fermi level at the valence-band top, the formation energy came out at 0.00 eV at a charge of +2 and −0.73 eV at +1. A localised carrier's energy is from an orbital of the distorted cell without it, and moves with its band edge from r²SCAN to HSE06. Counted from the valence-band top, the runs put the level (+1/0) at 1.06 eV."], "on_the_method": {"known_error": "This sort of defect wasn't checked systematically, but donors' levels deeper than 0.1 eV were 0.4 eV from measured ones on average, and anion vacancies' 0.6 eV; formation energies were 0.5 eV off for Schottky and Frenkel pairs, nearly all in halides, and a like calculation of neutral oxygen vacancies was 0.8 eV off."}}, "run_times": {"this_property": ["Our DFT code, r²SCAN single point (30 atoms, 24 k-points): 13 s on 4 vCPUs (AMD EPYC).", "Our DFT code, HSE06 single point with band energies (30 atoms, 18 k-points, bands at 3 k-points): 3.0 min on 16 vCPUs (AMD EPYC).", "Our DFT code, r²SCAN single point with band energies (30 atoms, 60 k-points, bands at 4 k-points): 13 s on 16 vCPUs (AMD EPYC).", "Our DFT code, r²SCAN DFPT Γ-point phonons, permittivity and Born charges with their ground state (30 atoms, 24 k-points, further k-points of its own for the field's response): 80 s on 16 vCPUs (AMD EPYC).", "pydefect, finite-size charge corrections, 22 runs: 2 to 4 s each on 4 vCPUs (AMD EPYC), summing to 53 s.", "Its runs, timed or not, include those on the perfect crystal, and any on an element, but not those behind its hull of competing phases."]}}